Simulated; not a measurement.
{"formula": "SnO", "space_group": "P4/nmm", "property": "a dopant's or impurity's charge states, levels and formation energy", "of": {"defect": "interstitial Ru"}, "series": ["Guests between the atoms in SnO (P4/nmm)", "Ru between the atoms in different crystals"], "results": {"r²SCAN+rVV10": {"method": {"name": "r²SCAN+rVV10 supercell at one k-point, searched from several starting structures in PBEsol, corrected for its size, and set against HSE06's band edges, with the energies of the states that are stable or nearly so from a larger supercell of 100 atoms at four k-points", "program": "VASP 6.6.1 for the supercells and the alignment of the band edges, and our DFT code for the host's permittivities, gap in HSE06 and competing phases, with our own scripts for the search, the relaxations and the size correction", "known_error": "As it's run here, against 10 measured levels of interstitials (all in Si or Ge), this method was 0.08 eV off on average, or 7% of the gap (18% at worst), where guessing mid-gap is 27% off. Any that it didn't find in the gap (2) count as at its edge. That passed our mark. As it's run here, against 33 measured levels of 4d and 5d metals on a site (21 in Si or Ge), this method was 0.18 eV off on average, or 14% of the gap (35% at worst), and mostly too high, where guessing mid-gap is 26% off. Any that it didn't find in the gap (5) count as at its edge. That passed our mark. For impurities of all sorts it missed our pass mark in Ge, since it lacked over a fifth of the levels and it often mistook the change from one guest to another: 29 levels were 24% of the gap off on average, and mostly too high. The tests of the method as it's run here weren't blind: the calculation, and our rules for which values count, were refined after results on those cases had been seen, though nothing was fitted to them. Formation energies were checked only for 8 interstitial 3d metals in Si, and were 0.43 eV (16%) from measured ones on average, and mostly too low.", "formation_energies": "They are VASP's, all lowered by 0.10 eV, which is our DFT code's difference from it on single points at a charge of +2, each with its own elements. That is because VASP's PAW files here are lighter."}, "values": {"host_band_gap_in_HSE06_eV": 0.27, "stable_charges": [2, 1, 0], "further_charges_may_be_stable": true, "transition_levels": [{"charges": "+2/+1", "above_valence_band_eV": 0.16, "below_conduction_band_eV": 0.11}, {"charges": "+1/0", "above_valence_band_eV": null, "below_conduction_band_eV": null}], "formation_energy_with_fermi_level_at_valence_band_top_eV": {"+2": 2.88, "+1": 3.04, "0": null}, "formation_energy_with_fermi_level_in_mid_gap_eV": 3.15, "growth_for_these_energies": {"chemical_potentials_from_elements_at_0_K_eV": {"Ru": 0.0}}, "unpaired_electrons": {"+2": 0, "+1": 1}}, "bader_charges": {"method": "Bader's partition of r²SCAN+rVV10's density in our DFT code, on VASP's structures and spins, in units of e. They are usually much smaller than formal charges.", "by_the_cell's_charge": {"+2": {"guest": -0.05, "nearest_neighbours": [{"element": "Sn", "count": 4, "mean_charge": 1.54, "in_the_perfect_crystal": 1.33}, {"element": "O", "count": 2, "mean_charge": -1.27, "in_the_perfect_crystal": -1.33}]}, "+1": {"guest": -0.37, "nearest_neighbours": [{"element": "Sn", "count": 4, "mean_charge": 1.52, "in_the_perfect_crystal": 1.33}, {"element": "O", "count": 1, "mean_charge": -1.28, "in_the_perfect_crystal": -1.33}]}}}, "second_code": {"method": "Our DFT code repeated the stable states in r²SCAN+rVV10 as single points on VASP's structures and spins, with its own PAW files and its own energies of the elements. It then searched each for a lower electronic state, with the spin free and the atoms held. The structures, the band edges, any change in a larger supercell and any hydrogen-like estimate are taken from the first calculation, so those aren't checked.", "levels_above_valence_band": {"(+2/+1)": {"VASP_eV": 0.16, "dft_eV": 0.16, "difference_as_percent_of_the_gap": -0.7}}, "formation_energy_from_the_elements_in_mid_gap": {"VASP_eV": 3.25, "dft_eV": 3.15, "difference_as_percent": -3.2}, "search_by_charge": {"+2": "It found no state more than 0.05 eV lower.", "+1": "It found no state more than 0.05 eV lower."}}}, "HSE06": {"method": {"name": "HSE06 supercell at one k-point, with the atoms relaxed from where r²SCAN+rVV10 left them after a search in PBEsol, and corrected for its size, with r²SCAN+rVV10's changes of energy in a larger supercell of 100 atoms at four k-points", "program": "Our DFT code, after the semilocal runs in VASP 6.6.1, with our own scripts for the search, the relaxations and the size correction", "known_error": "As it's run here, against 9 measured levels of interstitials (all in Si or Ge), this method was 0.13 eV off on average, or 12% of the gap (28% at worst), where guessing mid-gap is 26% off. Any that it didn't find in the gap (2) count as at its edge. That missed our pass mark, since it lacked over a fifth of the levels. It gave no value for 1 more. As it's run here, against 33 measured levels of 4d and 5d metals on a site (21 in Si or Ge), this method was 0.12 eV off on average, or 10% of the gap (32% at worst), and mostly too high, where guessing mid-gap is 26% off. Any that it didn't find in the gap (6) count as at its edge. That passed our mark. For impurities of all sorts it missed our pass mark in Ge, since it lacked over a fifth of the levels and it often mistook the change from one guest to another: 30 levels were 24% of the gap off on average, and mostly too high. The tests of the method as it's run here weren't blind: the calculation, and our rules for which values count, were refined after results on those cases had been seen, though nothing was fitted to them."}, "values": {"host_band_gap_eV": 0.33, "stable_charges": [2, 1, 0], "transition_levels": [{"charges": "+2/+1", "above_valence_band_eV": 0.18, "below_conduction_band_eV": 0.15}, {"charges": "+1/0", "above_valence_band_eV": 0.33, "below_conduction_band_eV": 0.01}], "capture_of_a_carrier": {"charge_before": 1, "captures": "hole", "zero_phonon_line_eV": 0.18, "mean_phonon_energy_meV": null, "huang_rhys_factor": null, "classical_barrier_to_nonradiative_capture_eV": null, "emission_peak_if_radiative_eV": null, "emission_width_at_300_K_eV": null}}}, "DD-RSH-CAM": {"method": {"name": "DD-RSH-CAM supercell at one k-point, with the atoms relaxed from where r²SCAN+rVV10 left them after a search in PBEsol, and corrected for its size, with r²SCAN+rVV10's changes of energy in a larger supercell of 100 atoms at four k-points", "program": "Our DFT code, after the semilocal runs in VASP 6.6.1, with our own scripts for the search, the relaxations and the size correction", "known_error": "As it's run here, against 9 measured levels of interstitials (all in Si or Ge), this method was 0.23 eV off on average, or 20% of the gap (54% at worst), and mostly too high, where guessing mid-gap is 26% off. Any that it didn't find in the gap (2) count as at its edge. That missed our pass mark, since it lacked over a fifth of the levels. It gave no value for 1 more. As it's run here, against 31 measured levels of 4d and 5d metals on a site (21 in Si or Ge), this method was 0.17 eV off on average, or 13% of the gap (32% at worst), and mostly too high, where guessing mid-gap is 25% off. Any that it didn't find in the gap (6) count as at its edge. That passed our mark. It gave no value for 2 more. For impurities of all sorts it missed our pass mark in Ge, since it lacked over a fifth of the levels and it often mistook the change from one guest to another: 30 levels were 23% of the gap off on average, and mostly too high. The tests of the method as it's run here weren't blind: the calculation, and our rules for which values count, were refined after results on those cases had been seen, though nothing was fitted to them."}, "values": {"host_band_gap_eV": 0.56, "stable_charges": [2, 1, 0], "transition_levels": [{"charges": "+2/+1", "above_valence_band_eV": 0.34, "below_conduction_band_eV": 0.22}, {"charges": "+1/0", "above_valence_band_eV": 0.53, "below_conduction_band_eV": 0.03}], "capture_of_a_carrier": {"charge_before": 1, "captures": "hole", "zero_phonon_line_eV": 0.34, "mean_phonon_energy_meV": null, "huang_rhys_factor": null, "classical_barrier_to_nonradiative_capture_eV": null, "emission_peak_if_radiative_eV": null, "emission_width_at_300_K_eV": null}}}}, "formation_energy_from_the_elements_in_mid_gap": {"about": "The guest comes from its element at 0 K, and any atom that it replaces returns to its own, so no compound limits their chemical potentials. The Fermi level is in the middle of HSE06's gap, and each method has its own lowest charge there. The elements have r²SCAN's structures and magnetic orders in each method, but for weak moments and moves worth under 0.05 eV, and any change that r²SCAN found in a larger supercell is added in each. Unless it's noted otherwise, the r²SCAN and rev-vdW-DF2 values are VASP's, shifted by our DFT code's difference from it on single points in r²SCAN. The HSE06 value comes from the same code and supercells as its levels, with no dispersion forces. The rev-vdW-DF2 value comes from single points in VASP on r²SCAN's structures and spins, at each charge within 0.5 eV of the lowest in r²SCAN. HSE06's and rev-vdW-DF2's formation energies haven't been checked against measurements. The charge in mid-gap is +2 in r²SCAN+rVV10, +2 in HSE06, 0 in rev-vdW-DF2. HSE06's value rests on elemental Ru, and a hybrid is poorly suited to a metal with partly filled d bands.", "r²SCAN+rVV10": {"program": "VASP, shifted towards our DFT code", "charge": 2, "energy_eV": 3.15}, "HSE06": {"program": "our DFT code", "charge": 2, "energy_eV": 2.88, "by_charge_with_fermi_level_at_valence_band_top_eV": {"+2": 2.54, "+1": 2.73, "0": 3.05}}, "rev-vdW-DF2": {"program": "VASP, shifted towards our DFT code", "charge": 0, "energy_eV": 3.65}, "agreement": {"on_the_sign": "they agree", "spread_eV": 0.77, "spread_as_percent_of_the_mean_size": 24}}, "explaining_quantities": {"about": "These are for the first supercell, and the charges that came out stable, except those whose energy is only an estimate. Each functional relaxes from the last one's structure, and stops once it's predicted to gain under 8 meV more (16 in r²SCAN, after its first step), so distances may be a few hundredths of an Å off its own minimum, or still the last one's. One k-point can split bonds that should be equal, by as much as 6% for a soft centre in a narrow gap, and so a splitting of that size doesn't show a real distortion. A guest's move off its site may be false too. Orbitals are Kohn–Sham ones at the supercell's one k-point, which misses the band edges, and count from that functional's own valence-band top with no correction for the cell's charge, so they aren't transition levels. The nearest atoms needn't all be bonded.", "host_band_edges_on_r²SCAN+rVV10's_structure_with_the_mean_potentials_aligned": {"r²SCAN+rVV10": {"valence_band_top_eV": 0.0, "conduction_band_bottom_eV": 0.03}, "HSE06": {"valence_band_top_eV": -0.16, "conduction_band_bottom_eV": 0.11}}, "host_static_permittivity_in_r²SCAN_principal_values": [12.6, 22.2, 22.2], "r²SCAN+rVV10": {"moments_and_shares": "within VASP's atomic spheres", "by_charge": {"+2": {"nearest_atoms_Å": {"O": [2.19, 2.22], "Sn": [2.51, 2.52, 2.52, 2.52]}, "largest_move_of_a_host_atom_Å": 0.31, "the_cell's_moment_μB": 0, "highest_filled_orbital": {"eV": -0.5, "percent_on_the_guest": 13}, "lowest_empty_orbital": {"eV": 0.45, "percent_on_the_guest": 32}}, "+1": {"nearest_atoms_Å": {"O": [2.2], "Sn": [2.47, 2.5, 2.51, 2.53]}, "largest_move_of_a_host_atom_Å": 0.62, "the_cell's_moment_μB": 1, "moment_on_the_guest_μB": 0.6, "highest_filled_orbital": {"eV": -0.29, "percent_on_the_guest": 38}, "lowest_empty_orbital": {"eV": 0.45, "percent_on_the_guest": 53}}}}, "HSE06": {"moments_and_shares": "Hirshfeld's and Voronoi's, in our DFT code", "by_charge": {"+2": {"nearest_atoms_Å": {"O": [2.17, 2.19], "Sn": [2.51, 2.52, 2.53, 2.53]}, "largest_move_of_a_host_atom_Å": 0.3, "the_cell's_moment_μB": 0, "highest_filled_orbital": {"eV": -0.54, "percent_on_the_guest": 8}, "lowest_empty_orbital": {"eV": 0.86, "percent_on_the_guest": 26}}, "+1": {"nearest_atoms_Å": {"O": [2.17], "Sn": [2.46, 2.49, 2.51, 2.54]}, "largest_move_of_a_host_atom_Å": 0.6, "the_cell's_moment_μB": 1, "moment_on_the_guest_μB": 0.65, "highest_filled_orbital": {"eV": -0.41, "percent_on_the_guest": 23}, "lowest_empty_orbital": {"eV": 1.03, "percent_on_the_guest": 35}}, "0": {"nearest_atoms_Å": {"O": [2.27], "Sn": [2.45, 2.46, 2.47, 2.48]}, "largest_move_of_a_host_atom_Å": 0.62, "the_cell's_moment_μB": 0, "highest_filled_orbital": {"eV": -0.03, "percent_on_the_guest": 37}, "lowest_empty_orbital": {"eV": 1.36, "percent_on_the_guest": 26}}}}, "DD-RSH-CAM": {"moments_and_shares": "Hirshfeld's and Voronoi's, in our DFT code", "by_charge": {"+2": {"nearest_atoms_Å": {"O": [2.16, 2.18], "Sn": [2.51, 2.51, 2.52, 2.52]}, "largest_move_of_a_host_atom_Å": 0.29, "the_cell's_moment_μB": 0, "highest_filled_orbital": {"eV": -0.54, "percent_on_the_guest": 7}, "lowest_empty_orbital": {"eV": 1.13, "percent_on_the_guest": 24}}, "+1": {"nearest_atoms_Å": {"O": [2.17], "Sn": [2.45, 2.49, 2.53, 2.57]}, "largest_move_of_a_host_atom_Å": 0.58, "the_cell's_moment_μB": 1, "moment_on_the_guest_μB": 0.76, "highest_filled_orbital": {"eV": -0.46, "percent_on_the_guest": 12}, "lowest_empty_orbital": {"eV": 1.38, "percent_on_the_guest": 24}}, "0": {"nearest_atoms_Å": {"O": [2.27], "Sn": [2.45, 2.46, 2.48, 2.48]}, "largest_move_of_a_host_atom_Å": 0.6, "the_cell's_moment_μB": 0, "highest_filled_orbital": {"eV": -0.04, "percent_on_the_guest": 36}, "lowest_empty_orbital": {"eV": 1.66, "percent_on_the_guest": 23}}}}}, "structure": {"host": {"relaxed_in": "r²SCAN+rVV10", "relaxed_by": "our DFT code", "origin_choice": 2, "cell": {"a": 3.795, "c": 4.767}, "sites": [["Sn", "2c", 0.25, 0.25, 0.2403], ["O", "2a", 0.75, 0.25, 0]], "starting_structure": "a measured one from the Crystallography Open Database"}, "defect_in_r²SCAN+rVV10": {"supercell_vectors_Å": [[7.589, -3.795, 4.767], [3.795, 7.589, -4.767], [-3.795, 7.589, 4.767]], "the_16_nearest_atoms_from_the_guest_by_charge_Å": {"+2": [["O", -0.04, 0.03, 2.19], ["O", -0.05, 0.01, -2.22], ["Sn", -0.01, -2.19, 1.23], ["Sn", -0.01, 2.17, 1.28], ["Sn", 2.19, -0.02, -1.24], ["Sn", -2.17, 0.02, -1.29], ["O", 1.8, -1.94, 2.38], ["O", 1.85, 1.98, 2.36], ["O", 1.95, -1.81, -2.42], ["O", -1.99, -1.84, -2.36], ["O", 2.01, 1.76, -2.41], ["O", -1.81, -2.05, 2.4], ["O", -1.88, 2.01, 2.4], ["O", -2.0, 1.89, -2.42], ["Sn", 1.81, 0.0, 3.45], ["Sn", -1.83, -0.03, 3.44]], "+1": [["O", 0.17, -0.11, -2.19], ["Sn", -2.28, -0.07, -0.96], ["Sn", 2.23, -0.12, -1.12], ["Sn", -0.04, 1.6, 1.93], ["Sn", -0.06, -1.74, 1.84], ["O", -0.06, -0.07, 3.37], ["O", -1.96, 1.72, -2.17], ["O", 2.06, 1.79, -2.15], ["O", -2.02, -1.89, -2.11], ["O", 2.04, -2.03, -2.14], ["Sn", 0.01, 1.75, -3.25], ["Sn", 0.0, -1.98, -3.21], ["O", 1.94, 1.72, 2.87], ["O", 1.86, -1.86, 2.86], ["O", -1.99, 1.81, 2.91], ["O", -1.98, -1.97, 2.88]]}}}, "notes": {"on all the methods": ["Charges from +4 to −2 were calculated, in a supercell of 48 atoms whose images lie 9.7 Å apart. There, at one mean-value k-point, away from Γ, VASP relaxed 57 defect structures with PBEsol, and then, with r²SCAN+rVV10, the best at each charge that the defect held. A relaxation stops, often at its first step in the second functional, once it is predicted to gain under 4 meV more in the first or 8 meV in the second (16 after its first step), and that gain is counted. One that runs out of steps may have up to 50 meV left. The size correction (after Kumagai and Oba) uses a static permittivity of 13 to 22 by axis. That permittivity may not be converged. Of the structures in PBEsol, 36 began from random places, at charges of +2, +1 and 0. Where PBEsol left other forms near the best there, the lowest few were relaxed in r²SCAN+rVV10 too. Last, five in PBEsol began from the best structure of a nearby charge. That stage found no clearly lower state that is counted.", "Only its likeliest places and some random ones were calculated, so a lower one may have been missed.", "A guest that takes a host atom's site, and leaves that atom between the others, can count as this defect too, but the search often misses such forms. The values aren't compared with those of the two as separate defects, which may cost less.", "Only the nearest neighbours are listed, so longer bonds may be left out.", "Every value leaves out spin–orbit coupling.", "The host was relaxed with its symmetry kept. On a coarser k-mesh that both codes took, VASP's gap with the supercell's PAW files differs from our DFT code's in HSE06 by +0.017 eV (+6.2%), and in DD-RSH-CAM by +0.030 eV (+8.4%).", "DD-RSH-CAM's share of exact exchange comes from the electronic permittivity in r²SCAN, and wasn't made self-consistent. Fitted to the screening in the random-phase approximation on r²SCAN's bands, its inverse range is 1.30 Å⁻¹.", "The search can still miss a lower structure. In 91 settled defects of a random sample, twelve further random starting structures at each charge that they held lowered the least energy at some Fermi level by over 0.1 eV in 11, in r²SCAN's first supercell. The median of those falls was 0.4 eV (17% of the gap), and the largest 1.9 eV. Counting unstable charges too, 27 of 424 states fell by over 0.1 eV. This record's values include no such further random structures.", "To scale any error here, 0.1 eV is 37% of this crystal's gap in HSE06. The tests and other runs of ours that the methods' notes cite mostly used earlier builds of the programs."], "on r²SCAN+rVV10": ["Aligned by the mean electrostatic potential, HSE06's valence-band top lies 0.16 eV below r²SCAN+rVV10's, and its conduction-band bottom 0.08 eV above r²SCAN+rVV10's, whose gap is 0.03 eV with the supercell's settings. Since its bands meet or nearly do, r²SCAN+rVV10's edges needn't be the same states as HSE06's, so whatever rests on them is rough. Unless it is said below, a deep level stays put while those edges move, so its depth changes by that edge's shift.", "With r²SCAN+rVV10, VASP also relaxed the states that are stable or nearly so in a larger supercell, of 100 atoms whose images lie 12.3 Å apart, and corrected them likewise. That changed their energies by −0.02 eV at +2, +0.24 eV at +1, −0.11 eV at +1 with the electron trapped and +0.14 eV at 0. In that cell they and the perfect crystal were last relaxed with four k-points in place of one, which by itself changed their energies by up to 0.06 eV, except that a state with a trapped or a widely spread carrier kept one, and takes that change from a state without it. The results include those changes, while the structures are the first cell's. Any other charge takes the change of the nearest one that was repeated without a trapped carrier. Counting from the valence-band top, the first cell alone gave (+1/0) not settled. A still larger cell might move (+2/+1) and the formation energy by up to as much again, either way.", "The level (+1/0) isn't given: a further electron may well be held like the one before it, but this method can't show how deeply. It isn't known whether the defect can turn negative.", "At a charge of +2, it has 2 O at 2.19 to 2.22 Å and 4 Sn at 2.52 Å. At a charge of +1, with one unpaired electron and 75% of the atoms' spin on one Ru, it has 1 O at 2.20 Å and 4 Sn at 2.47 to 2.53 Å.", "Where Ru has a partly filled d or f shell, its levels are less sure, since r²SCAN misplaces such a shell. That near the valence-band top, and at so high a charge, (+2/+1) may not lie in the gap at all, given the error of the correction for the cell's size.", "These further numbers aren't settled. By r²SCAN+rVV10's own states, at +2, +1, 0, −1 and −2, (+1/0) lies 0.00 eV inside the conduction band.", "These numbers aren't settled, and are only for information. With the Fermi level at the valence-band top, the formation energy came out at 3.30 eV or less at a charge of 0. A bound isn't a run's energy, but that of the next charge with a weakly bound carrier added.", "With the Fermi level at the valence-band top, the formation energy is 4.17 eV at a charge of −1 and 5.60 eV at −2. By these runs those charges are never stable, and in a larger cell the defect may not keep them.", "The formation energies count from the elements at 0 K, and not from a real growth, since a compound that limits that is held out so that predictions can be checked on it. So they don't tell how readily the defect forms, and may be below zero."], "on HSE06": ["Our DFT code then relaxed the perfect cell and seven of the defect's structures in HSE06, on the same lattice but without dispersion forces. The perfect cell's atoms moved by up to 0.02 Å, which gained 0.05 eV, and the defect's structures were given the same moves beforehand. The valence-band top and the gap of 0.33 eV are HSE06's by our DFT code for the crystal's own cell, whose atoms were relaxed likewise, but on a k-mesh and with its symmetry kept. That widened the gap by 0.06 eV.", "At each structure's end our DFT code searched for a lower electronic state, with the net spin free. The atoms were held in that search, so it can miss a state that is lower only once they have moved. For the states that count it found none more than 0.03 eV lower.", "With r²SCAN+rVV10, VASP also relaxed the states that are stable or nearly so in a larger supercell, of 100 atoms whose images lie 12.3 Å apart, and corrected them likewise. That changed their energies by −0.02 eV at +2, +0.24 eV at +1 and +0.14 eV at 0. In that cell they and the perfect crystal were last relaxed with four k-points in place of one, which by itself changed their energies by up to 0.06 eV, except that a state with a trapped or a widely spread carrier kept one, and takes that change from a state without it. HSE06 wasn't run in that cell, and its energies at those charges are given the same changes. A still larger cell might move a level by up to as much again, either way. Any other charge takes the change of the nearest one that was repeated without a trapped carrier. Where its own electron is spread and not trapped, that state takes the change of the one without it.", "As the Fermi level rises through the gap, the defect's charge goes from +2 to +1, then 0. (+2/+1) lies 0.18 eV above the valence-band top and 0.15 eV below the conduction-band bottom. (+1/0) lies 0.33 eV above the valence-band top and 0.01 eV below the conduction-band bottom. No negative state was found to be stable in the gap.", "Counting from the valence-band top, the study from r²SCAN+rVV10's energies, in HSE06's gap of 0.27 eV on r²SCAN's structure, has (+2/+1) at 0.16 eV; (+1/0) not settled.", "At a charge of +2, it has 2 O at 2.18 Å and 4 Sn at 2.52 Å. At a charge of +1, with one unpaired electron and 64% of the atoms' spin on one Ru, it has 1 O at 2.17 Å and 4 Sn at 2.46 to 2.54 Å. At a charge of 0, it has 1 O at 2.27 Å and 4 Sn at 2.45 to 2.48 Å.", "The defect's own relaxation in HSE06 gained 0.02 eV at +2, 0.02 eV at +1, 0.02 eV at 0, 0.04 eV at −1 and 0.07 eV at −2.", "At a charge of +1 the defect can capture a hole from the valence-band top, which frees 0.18 eV. The atoms then move, by 13.7 amu^½ Å in mass-weighted distance, and give 0.52 eV to phonons, which is more than that, so it gives off no light. Of that relaxation, 0.11 eV is the correction for the cell's size, mostly for the ions' polarisation beyond it. The motion and its forces are only those within the cell. Any error in HSE06's gap passes into these energies. So this capture's relaxation probably includes a step from one well to another, which one pair of parabolas doesn't describe, and no phonon energy, Huang–Rhys factor, barrier or width is given. With the atoms held, the captured hole's level lies near its band as the supercell's own run has that, which needn't be at the edge from which these energies count. So it may be mixed with that band's states, which would weaken the forces, and the phonons' energy, the Huang–Rhys factor and any emission's width aren't settled. This isn't the light of a transition within Ru's own d or f shells, which wasn't calculated. This hybrid's light, as it's calculated here, wasn't checked against measurement. This capture's relaxation rests on one k-point in the first supercell, and has no usable check on more. ", "Where Ru has a partly filled d or f shell, its levels are less sure, since its starting structures and spins come from semilocal functionals, and a hybrid too can misplace such a shell. That near the valence-band top, and at so high a charge, (+2/+1) may not lie in the gap at all, given the error of the correction for the cell's size.", "The charge +1 is stable by only 0.08 eV, which is within this method's error, so it may not be stable at all."], "on DD-RSH-CAM": ["Our DFT code then relaxed the perfect cell and seven of the defect's structures in DD-RSH-CAM, on the same lattice but without dispersion forces. The perfect cell's atoms moved by up to 0.03 Å, which gained 0.26 eV, and the defect's structures were given the same moves beforehand. The valence-band top and the gap of 0.56 eV are DD-RSH-CAM's by our DFT code for the crystal's own cell, whose atoms were relaxed likewise, but on a k-mesh and with its symmetry kept. That widened the gap by 0.20 eV. DD-RSH-CAM's share of exact exchange falls from 100% at short range to 13% at long range, which is the inverse of the crystal's electronic permittivity, and is half way between at 0.4 Å.", "At each structure's end our DFT code searched for a lower electronic state, with the net spin free. The atoms were held in that search, so it can miss a state that is lower only once they have moved. For the states that count it found none more than 0.03 eV lower.", "With r²SCAN+rVV10, VASP also relaxed the states that are stable or nearly so in a larger supercell, of 100 atoms whose images lie 12.3 Å apart, and corrected them likewise. That changed their energies by −0.02 eV at +2, +0.24 eV at +1 and +0.14 eV at 0. In that cell they and the perfect crystal were last relaxed with four k-points in place of one, which by itself changed their energies by up to 0.06 eV, except that a state with a trapped or a widely spread carrier kept one, and takes that change from a state without it. DD-RSH-CAM wasn't run in that cell, and its energies at those charges are given the same changes. A still larger cell might move a level by up to as much again, either way. Any other charge takes the change of the nearest one that was repeated without a trapped carrier. Where its own electron is spread and not trapped, that state takes the change of the one without it.", "As the Fermi level rises through the gap, the defect's charge goes from +2 to +1, then 0. (+2/+1) lies 0.34 eV above the valence-band top and 0.22 eV below the conduction-band bottom. (+1/0) lies 0.53 eV above the valence-band top and 0.03 eV below the conduction-band bottom. No negative state was found to be stable in the gap.", "Counting from the valence-band top, the study from r²SCAN+rVV10's energies, in HSE06's gap of 0.3 eV, has (+2/+1) at 0.16 eV; (+1/0) not settled. That puts (+2/+1) 0.11 eV below HSE06's conduction-band bottom.", "At a charge of +2, it has 2 O at 2.17 Å and 4 Sn at 2.51 Å. At a charge of +1, with one unpaired electron and 74% of the atoms' spin on one Ru, it has 1 O at 2.17 Å and 4 Sn at 2.45 to 2.57 Å. At a charge of 0, it has 1 O at 2.27 Å and 4 Sn at 2.45 to 2.48 Å.", "The defect's own relaxation in DD-RSH-CAM gained 0.04 eV at +2, 0.03 eV at +1, 0.04 eV at 0, 0.07 eV at −1 and 0.10 eV at −2.", "At a charge of +1 the defect can capture a hole from the valence-band top, which frees 0.34 eV. The atoms then move, by 13.8 amu^½ Å in mass-weighted distance, and give 0.64 eV to phonons, which is more than that, so it gives off no light. Of that relaxation, 0.11 eV is the correction for the cell's size, mostly for the ions' polarisation beyond it. The motion and its forces are only those within the cell. Any error in DD-RSH-CAM's gap passes into these energies. So this capture's relaxation probably includes a step from one well to another, which one pair of parabolas doesn't describe, and no phonon energy, Huang–Rhys factor, barrier or width is given. With the atoms held, the captured hole's level lies near its band as the supercell's own run has that, which needn't be at the edge from which these energies count. So it may be mixed with that band's states, which would weaken the forces, and the phonons' energy, the Huang–Rhys factor and any emission's width aren't settled. This isn't the light of a transition within Ru's own d or f shells, which wasn't calculated. This hybrid's light, as it's calculated here, wasn't checked against measurement. This capture's relaxation rests on one k-point in the first supercell, and has no usable check on more. ", "Where Ru has a partly filled d or f shell, its levels are less sure, since its starting structures and spins come from semilocal functionals, and a hybrid too can misplace such a shell.", "The charge +1 is stable by only 0.10 eV, which is within this method's error, so it may not be stable at all. In our tests on oxides of Zn, Cd or main-group metals, DD-RSH-CAM's gap was usually wider than the measured one, in nine of them by 0.7 eV on average. So this gap may be too wide, and levels may lie nearer one edge or both than is given."]}, "run_times": ["HSE06 single point, with a search for lower states, in our DFT code, 2 runs (48 to 49 atoms): 109 to 163 s each on 8 vCPUs (AMD EPYC).", "HSE06 relaxation, with a search for lower states, in our DFT code, 9 runs (48 to 49 atoms): 127 to 1,924 s each on 8 vCPUs (AMD EPYC, Intel Xeon).", "HSE06 band edges of the host in our DFT code (4 atoms): 5 s on 16 vCPUs (AMD EPYC).", "HSE06 relaxation of the host's own cell in our DFT code (4 atoms): 30 s on 8 vCPUs (Intel Xeon).", "HSE06 band edges of the host in our DFT code (4 atoms): 15 s on 8 vCPUs (AMD EPYC).", "DD-RSH-CAM single point, with a search for lower states, in our DFT code, 2 runs (48 to 49 atoms): 133 to 249 s each on 8 vCPUs (AMD EPYC).", "DD-RSH-CAM relaxation, with a search for lower states, in our DFT code, 9 runs (48 to 49 atoms): 233 to 2,623 s each on 8 vCPUs (AMD EPYC, Intel Xeon).", "DD-RSH-CAM band edges of the host in our DFT code (4 atoms): 12 s on 16 vCPUs (AMD EPYC).", "DD-RSH-CAM relaxation of the host's own cell in our DFT code (4 atoms): 20 s on 8 vCPUs (AMD EPYC).", "DD-RSH-CAM band edges of the host in our DFT code (4 atoms): 45 s on 8 vCPUs (Intel Xeon).", "HSE06 single point of a reference in our DFT code (2 atoms): 45 s on 8 vCPUs (AMD EPYC).", "r²SCAN+rVV10 single point, with a search for lower states, in our DFT code, 3 runs (48 to 49 atoms): 29 to 128 s each on 8 vCPUs (AMD EPYC, Intel Xeon).", "r²SCAN+rVV10 single point of a reference in our DFT code (2 atoms): 15 s on 8 vCPUs (Intel Xeon)."]}